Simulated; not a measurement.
{"formula": "AgMg2InS4", "space_group": "Cm", "property": "lattice thermal conductivity", "of": {"temperature_K": 300}, "method": {"name": "the phonons' Boltzmann equation with three-phonon, four-phonon and isotope scattering, and wave-like tunnelling between branches, on forces from r²SCAN", "program": "The DFT code, phono3py 4.13 and FourPhonon 1.3, with our own scripts for the force constants", "known_error": "In our test of r²SCAN near 300 K on 44 crystals that are bonded in three dimensions, it lay typically 13% above single crystals' measured values and 50% above polycrystals', and one in ten was off by a factor of 2."}, "notes": ["The crystal is taken as perfectly ordered, and any mixing of its elements on one kind of site, as in a solid solution, would usually lower the conductivity, and greatly if their masses differ widely.", "The conductivity is a mean over directions, for the perfect lattice as it is at 0 K, whether or not that survives to this temperature.", "The force constants were fitted to the forces in 178 randomly displaced supercells, with Born charges found by perturbation theory with r²SCAN.", "The strongest bonds set the cubic forces' share, which says little of a loosely held atom.", "The carriers' medians are weighted by the heat that each mode carries, and that of the free path needn't be the product of the other two. These medians follow whichever modes still carry the heat, so more scattering can raise them.", "The carriers' speed along a direction is only its part that way, and the figures that name no direction are of the mean.", "Branches are counted from the lowest at each wavevector.", "The phonons' mesh has 1,350 wavevectors, and a listed mode's share of the heat is that of all its equivalent wavevectors together. The modes nearest Γ also stand for the longer waves that the mesh misses, so their shares, and those of the lowest frequencies, depend on the mesh. The four-phonon rates are sampled at random, so the lifetime and share of a mode that is scattered mostly that way can be far off.", "Tunnelling between branches is in the conductivity, and is left out of the shares of the heat and of the medians.", "The grains' walls are taken to scatter every phonon. The values by axis within one grain have the bulk crystal's tunnelling.", "An element's sites are numbered in the order in which the structure lists them.", "Wavevectors q are in the reciprocal axes of the conventional cell.", "The remaining notes are on the crystal's structure and ground state.", "r²SCAN puts Cu's and Ag's filled d levels too high, so such a compound's gap is typically 0.6 to 1.1 eV too narrow, and can close."], "structure": {"cell": {"a": 14.794, "b": 4.067, "c": 7.064, "beta": 117.36}, "sites": [["Ag", "2a", 0, 0, 0], ["Mg", "2a", 0.2298, 0, 0.5718], ["Mg", "2a", 0.7373, 0, 0.086], ["In", "2a", 0.4774, 0, 0.513], ["S", "2a", 0.1899, 0, 0.1998], ["S", "2a", 0.4143, 0, 0.7735], ["S", "2a", 0.6698, 0, 0.6888], ["S", "2a", 0.9283, 0, 0.2777]], "relaxed_in": "r²SCAN", "starting_structure": "a calculated one, made by putting other elements into a structure from the Materials Project or the Crystallography Open Database and relaxing it with the learned potential PET-OMat"}, "values": {"conductivity_W_per_m_K": 1.9, "conductivity_by_axis_W_per_m_K": {"a": 1.4, "b": 2.7, "c": 1.8}, "principal_conductivities_W_per_m_K": [1.2, 1.8, 2.7], "isotopically_pure_conductivity_W_per_m_K": 2.0, "conductivity_in_100_nm_grains_W_per_m_K": 1.6, "conductivity_by_axis_within_one_100_nm_grain_W_per_m_K": {"a": 1.0, "b": 2.3, "c": 1.5}, "frequency_below_which_heat_is_carried_in_100_nm_grains_cm-1": {"50%": 89, "90%": 216}, "percent_of_heat_by_the_lowest_three_branches_in_100_nm_grains": 27, "lattice_thermal_diffusivity_mm2_per_s": 1.2, "isochoric_heat_capacity_MJ_per_m3_K": 1.59, "heat_carriers": {"median_free_path_nm": 7.2, "median_speed_km_per_s": 1.9, "median_lifetime_ps": 3.8, "percent_of_heat_capacity_that_carries_half_the_heat": 4.3}, "heat_carriers_along_the_best_direction": {"median_speed_km_per_s": 1.8, "median_lifetime_ps": 3.0, "percent_of_heat_capacity_that_carries_half_the_heat": 3.0}, "heat_carriers_along_the_worst_direction": {"median_speed_km_per_s": 1.2, "median_lifetime_ps": 7.9, "percent_of_heat_capacity_that_carries_half_the_heat": 0.52}, "frequency_below_which_heat_is_carried_cm-1": {"50%": 72, "90%": 197}, "percent_of_heat_by_frequency_cm-1": {"0 to 50": 38, "50 to 100": 26, "100 to 150": 24, "150 to 200": 3, "200 to 250": 4, "250 to 300": 1, "over 300": 4}, "percent_of_heat_by_branch": {"1": 10, "2": 18, "3": 10, "4": 8, "5": 4, "6": 6, "7 to 24": 44}, "modes_that_carry_the_most_heat": [{"branch": 2, "at": "q = (0, 1/15, 0)", "equivalent_wavevectors": 2, "frequency_cm-1": 12, "speed_km_per_s": 2.2, "lifetime_ps": 180, "percent_of_heat": 3.1}, {"branch": 3, "at": "q = (1/5, 0, 0)", "equivalent_wavevectors": 2, "frequency_cm-1": 26, "speed_km_per_s": 4.9, "lifetime_ps": 33, "percent_of_heat": 2.4}, {"branch": 2, "at": "q = (1/5, 0, −1/9)", "equivalent_wavevectors": 2, "frequency_cm-1": 12, "speed_km_per_s": 1.8, "lifetime_ps": 140, "percent_of_heat": 1.6}, {"branch": 3, "at": "q = (1/5, 0, −1/9)", "equivalent_wavevectors": 2, "frequency_cm-1": 25, "speed_km_per_s": 3.8, "lifetime_ps": 30, "percent_of_heat": 1.5}, {"branch": 1, "at": "q = (1/5, 0, 0)", "equivalent_wavevectors": 2, "frequency_cm-1": 9, "speed_km_per_s": 1.8, "lifetime_ps": 150, "percent_of_heat": 1.5}, {"branch": 1, "at": "q = (1/5, 0, −1/9)", "equivalent_wavevectors": 2, "frequency_cm-1": 12, "speed_km_per_s": 2.0, "lifetime_ps": 97, "percent_of_heat": 1.4}, {"branch": 2, "at": "q = (0, 0, 1/9)", "equivalent_wavevectors": 2, "frequency_cm-1": 13, "speed_km_per_s": 2.1, "lifetime_ps": 82, "percent_of_heat": 1.2}, {"branch": 1, "at": "q = (0, 0, 1/9)", "equivalent_wavevectors": 2, "frequency_cm-1": 12, "speed_km_per_s": 1.8, "lifetime_ps": 97, "percent_of_heat": 1.1}], "heat_capacity_weighted_anharmonic_linewidth_percent_of_frequency": 3.1, "cubic_forces_at_classical_thermal_displacements_percent_of_harmonic": 23, "four_phonon_percent_of_heat_carrying_phonons_scattering": 25, "tunnelling_percent_of_conductivity": 7}, "ground_state": {"method": "r²SCAN", "program": "dft", "energy_above_hull_meV_per_atom": 37, "magnetic_order": "none"}, "notes_on_the_results": {"notes": ["The direction of the lowest principal value lies along the normal to b and c.", "The conductivity would be 38% higher without four-phonon scattering, and 1% lower in the relaxation-time approximation.", "Our own correction for the longest sound waves, which phono3py's mesh samples poorly, gives 8% of the conductivity.", "Tunnelling isn't calculated again for the mean values without four-phonon scattering, with one isotope of each element and in grains, but is held at 0.14 W/(m K).", "By the fitted force constants, the lowest optical mode at Γ is 30 cm⁻¹, moving the atoms mostly along b, with 58% of its kinetic energy on Ag, 21% on S and 13% on In; and the lowest mode of the waves that double the cell, at the zone-boundary point q = (1, 0, 0), is 23 cm⁻¹, moving the atoms mostly along b, with 83% of its kinetic energy on Ag and 15% on S (15% on S2). Under 40 cm⁻¹ the fit can be off by tens of cm⁻¹, and can hide a weak instability.", "A separate calculation of its harmonic spectrum, by frozen waves, found no imaginary mode at its own wavevectors."]}, "run_times": {"this_property": ["Drawing of randomly displaced supercells: 1 s on 4 vCPUs (Intel Xeon).", "r²SCAN single point, 120 runs: from 8 s (32 atoms, 12 k-points) to 27 s (40 atoms, 24 k-points) on 16 vCPUs, summing to 25 min.", "r²SCAN single point, 62 runs: from 14 s (24 atoms, 12 k-points) to 28 s (24 atoms, 18 k-points) on 4 vCPUs (AMD EPYC), summing to 19 min.", "r²SCAN DFPT permittivity and Born charges with their ground state (8 atoms, 135 k-points, 525-point k-mesh for the density and further k-points of its own for the field's response): 71 s on 16 vCPUs (AMD EPYC).", "phono3py and FourPhonon, phonon Boltzmann transport with three-phonon scattering and randomly sampled four-phonon processes, after a fit of force constants to given forces (8 atoms, 1,350 three-phonon q-points): 6.3 min on 16 vCPUs (AMD EPYC).", "Together these used 10 vCPU-hours."]}}